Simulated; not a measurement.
{"formula": "Nb4InC3", "space_group": "P6_3/mmc", "property": "relaxed structure and formation energy", "method": {"name": "r²SCAN", "program": "dft", "known_error": "On alloys and other crystals with few anions or none in our tests, it missed measured formation enthalpies by 0.05 eV per atom and volumes by 1.5% on average. Its competing phases and elements may have used any of our builds. Put on one zero, their energies agreed within 0.13 meV per atom in nine of ten, but about one magnetic run in fifty ended in another state."}, "notes": ["A learned potential took the relaxation's first steps, and DFT finished it. No distortion of lower symmetry was looked for, except any that an order of spins or orbitals brings, so the crystal may be unstable against one.", "The hull is built from a list of measured and predicted phases of these elements, in the same method. Most of those were relaxed by a learned potential and then loosely by DFT, which in a few left the potential's cell as it was.", "In our tests the cohesive energies of 22 transition metals missed by 0.4 eV per atom on average, and a compound carries its elements' errors in proportion.", "The states at the Fermi level are averaged over about 0.1 eV.", "A label such as Nb1 counts that element's sites, in the structure's order.", "Our list of phases has no other structure of this formula, so none was compared."], "values": {"formation_energy_eV_per_atom": -0.628, "energy_above_hull_meV_per_atom": 0, "cohesive_energy_eV_per_atom": 7.0, "band_gap_eV": 0.0, "states_at_fermi_level_per_eV_per_atom": 0.28, "unenhanced_sommerfeld_coefficient_mJ_per_K2_per_mol_of_atoms": 0.65, "density_g_per_cm3": 8.02, "volume_Å3_per_atom": 13.52, "magnetic_order": "none", "dimensions_of_bonding": 3, "is_polar": false, "nearest_neighbours_Å": {"Nb–C": 2.17, "Nb–In": 3.06}, "neighbours": {"Nb1": "3 C at 2.17 Å, 3 In at 3.06 Å and 9 Nb (3 at 3.06 and 6 at 3.16 Å)", "Nb2": "6 C (3 at 2.24 and 3 at 2.26 Å) and 12 Nb (3 at 3.06, 6 at 3.16 and 3 at 3.23 Å) [NbC₆ octahedron]", "In": "6 Nb at 3.06 Å and 6 In at 3.16 Å [anticuboctahedron]", "C1": "6 Nb at 2.26 Å", "C2": "6 Nb (3 at 2.17 and 3 at 2.24 Å)"}, "lowest_mixture_of_other_formulas": [{"formula": "Nb3InC2", "space_group": "P6_3/mmc", "share_of_atoms": 0.5, "formation_energy_eV_per_atom": -0.591, "structure_is_by_analogy": true}, {"formula": "Nb6C5", "space_group": "P3_112", "share_of_atoms": 0.458, "formation_energy_eV_per_atom": -0.702, "structure_is_by_analogy": true}, {"formula": "In", "share_of_atoms": 0.042}], "energy_above_that_mixture_meV_per_atom": -11}, "structure": {"cell": {"a": 3.163, "c": 24.953}, "sites": [["Nb", "4e", 0, 0, 0.1518], ["Nb", "4f", "1/3", "2/3", 0.0535], ["In", "2c", "1/3", "2/3", 0.25], ["C", "2a", 0, 0, 0], ["C", "4f", "1/3", "2/3", 0.6052]], "relaxed_in": "r²SCAN", "before_relaxation": {"source": "a calculated one from the Open Quantum Materials Database", "space_group": "P6_3/mmc", "cell": {"a": 3.179, "c": 25.035}, "sites": [["Nb", "4e", 0, 0, 0.1521], ["Nb", "4f", "1/3", "2/3", 0.0536], ["In", "2c", "1/3", "2/3", 0.25], ["C", "2a", 0, 0, 0], ["C", "4f", "1/3", "2/3", 0.6055]]}}, "notes_on_the_results": {"notes": ["Through its 3 C, Nb1 shares edges with 3 Nb, and corners with 9 Nb (Nb–C–Nb 94 to 177°). Through its 6 C, Nb2 shares edges with 12 Nb, and corners with 6 Nb (Nb–C–Nb 177 to 180°). That count leaves out In.", "The formation energy is relative to bcc Nb, tetragonal In and graphite.", "The relaxed crystal is itself among the listed phases, one built by analogy.", "No lower state came from starting with parallel spins.", "Its electrons could fill whole bands, but these overlap the next by at least 1.65 eV."]}, "run_times": {"relaxation_and_ground_state": ["The learned potential PET-MAD, first guess at the structure, which DFT may not use (16 atoms): 12 s on 4 vCPUs (AMD EPYC).", "r²SCAN single point, 5 runs (16 atoms): from 11 s (49 k-points, spin-polarised) to 28 s (512 k-points) on 4 vCPUs (AMD EPYC), summing to 94 s.", "r²SCAN relaxation (16 atoms, 288 k-points, 7 steps): 13 s on 16 vCPUs (AMD EPYC).", "r²SCAN single point with band energies (16 atoms, 294 k-points, bands at 116 k-points): 16 s on 16 vCPUs (AMD EPYC).", "Together these used 15 vCPU-minutes."]}}